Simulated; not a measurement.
{"material": "amorphous SiO₂/largely crystalline HfO₂ with an oxide layer of 50% B and 50% La", "family": "dipole layers between amorphous silica and largely crystalline hafnia", "design": {"dopant": "B", "codopant": "La", "share": 50}, "added_cations_1e14_per_cm2": {"B": 3.63, "La": 3.63}, "method": "Learned potentials made this structure. NEP89 quenched the two films, and PET-MAD relaxed them, and then, with every mass set to 25 u, melted the middle of the stack at 5000 K, held it at 3200 K for 4.5 ps, cooled it to 1400 K in 9 ps and then to 100 K, and relaxed it. r²SCAN at 500 eV (PAW, Γ point, dipole correction) then relaxed it for up to 12 steps, towards 0.12 eV/Å. Atoms tagged 0 stayed where the potentials put them, and those tagged 2 moved as one body. The undoped stacks' and crystalline oxides' values were calculated beforehand in the DFT code, with the same PAW files. A threshold shift is the vacuum step of a blank, which is the same stack with a layer of HfO₂, less this stack's.", "check_against_measurements": "This method missed its check: for six elements, differences between mean shifts were 0.32 V off, where 0.25 was allowed and predicting no change gives 0.44. That supports a large change's direction, and not its size. The other quantities are unchecked.", "limits": "There is no silicon channel, gate metal or fixed charge, and the layer was put at the interface by hand. The potentials have no explicit long-range electrostatics. PET-MAD's energies favour large dipoles more than r²SCAN's do, so it probably exaggerates differences between layers. The slab's free faces can set its gap. The melt's height is fixed by an assumed volume for each oxide, which the added thickness mostly repeats.", "note": "This is one small glass. Its step scatters from glass to glass by 0.6 to 1.2 V, depending on the layer, so only the mean of many is a prediction. A state's shares are as the DFT code divides it among the atoms, and another division would give other shares.", "zero_of_the_shifts": "The blank only adds HfO₂ to HfO₂, which should shift nothing, yet its vacuum step lies 0.26 ± 0.05 V from that of the stack with no layer, for an unknown cause. So the zero of these shifts is unsure by about that much, and those from the blank were mostly more negative than the measured ones.", "threshold_shift_of_all_cells_V": {"mean": -0.439, "standard_error": 0.071, "cells": 127, "mean_from_the_stack_with_no_layer": -0.179}, "r2SCAN": {"vacuum_step_hafnia_less_silica_eV": -1.37, "slab_gap_eV": 4.279, "highest_filled_state_shares": {"O": 0.95, "Si": 0.0, "Hf": 0.04, "La": 0.0, "B": 0.0}, "lowest_empty_state_shares": {"O": 0.27, "Si": 0.0, "Hf": 0.2, "La": 0.52, "B": 0.0}, "threshold_shift_V": 0.42, "largest_force_left_eV_per_angstrom": 0.105, "dopants": {"B": {"effective_coordination_number": 2.97, "oxygen_bond_angstrom": 1.377, "share_of_its_oxygens_on_Si": 0.33, "share_of_its_oxygens_on_Hf": 0.67}, "La": {"effective_coordination_number": 5.04, "oxygen_bond_angstrom": 2.414, "share_of_its_oxygens_on_Si": 0.26, "share_of_its_oxygens_on_Hf": 0.79}}, "Si_O_Si_bridges": 42, "oxygens_on_one_Si": 12, "O_O_bonds": 0}, "structure_from_the_learned_potentials": {"cell_angstrom": [10.5, 10.5, 29.0], "elements": "O O O O Si O O Si O O O Si O O Si O O Si O O O O O O O O O O Si O Si O Si O O Si O Si O O O O Si O Si O O Si O O Si Si Si O O Si O O O O O Si Si O Si Si O Si Si Si O O O O O O O O O O Hf Hf Hf Hf Hf O Hf O O Hf Hf O O O O O O O O Hf O O O Hf Hf O Hf O O Hf Hf O Hf O O Hf O O O O O O Hf O O Hf Hf Hf O O Hf Hf Hf O Hf O O O O O O O O O O La O O B La B O O O O B O La O O B O La O", "tags": "01000010101100001000110010110110011101110110101010101000111111100011011021212121222121112212122222112212122111122221211112211211211122221111122111111111111111111111", "positions_angstrom": [[1.927, 1.31, 7.615], [1.551, 6.07, 11.6], [3.949, 4.829, 5.844], [0.362, 1.265, 5.494], [1.901, 1.433, 5.982], [4.692, 8.739, 5.359], [6.288, 5.413, 9.979], [2.369, 4.428, 5.973], [8.58, 3.537, 10.724], [0.579, 6.617, 7.417], [9.705, 7.526, 14.889], [6.217, 6.998, 10.262], [9.398, 4.539, 7.195], [5.057, 4.369, 8.044], [8.849, 8.543, 6.039], [2.846, 0.21, 5.467], [1.329, 8.628, 11.574], [0.757, 1.27, 8.731], [10.086, 7.746, 5.318], [2.122, 8.178, 5.838], [10.5, 0.361, 11.737], [5.984, 8.478, 14.268], [7.41, 8.107, 5.406], [7.438, 3.297, 8.42], [6.01, 2.908, 10.397], [5.612, 6.641, 6.653], [5.085, 7.814, 9.416], [9.748, 6.965, 12.323], [5.364, 5.053, 6.613], [0.498, 5.447, 13.988], [10.158, 3.648, 10.464], [6.166, 9.104, 7.478], [8.04, 3.655, 6.943], [10.49, 4.922, 9.505], [7.664, 7.531, 9.849], [8.962, 8.254, 9.241], [9.86, 1.13, 7.926], [1.345, 10.173, 11.083], [2.882, 0.181, 11.348], [8.226, 5.552, 14.048], [2.357, 2.89, 5.42], [0.512, 2.452, 9.78], [5.171, 8.217, 12.886], [6.804, 4.389, 6.132], [1.253, 4.858, 12.658], [1.598, 4.3, 7.429], [4.831, 9.539, 12.025], [5.981, 8.136, 6.17], [6.921, 3.086, 12.832], [1.528, 5.65, 5.219], [7.345, 2.657, 11.356], [9.491, 1.085, 6.339], [6.169, 3.992, 9.2], [8.904, 10.156, 5.888], [3.611, 9.394, 7.665], [0.962, 7.053, 5.9], [0.256, 3.838, 11.932], [10.288, 7.521, 9.847], [8.943, 9.763, 9.827], [1.131, 10.396, 9.499], [5.92, 7.145, 11.878], [2.49, 2.999, 14.495], [8.94, 10.426, 11.318], [8.875, 8.168, 7.613], [4.966, 9.235, 8.556], [0.256, 5.11, 7.932], [3.816, 7.461, 13.421], [0.471, 7.281, 11.302], [3.306, 9.262, 6.066], [9.602, 6.316, 13.816], [7.907, 1.156, 11.27], [8.444, 2.309, 6.119], [2.599, 6.647, 23.719], [8.873, 1.158, 15.06], [2.595, 1.398, 23.722], [3.963, 2.332, 14.616], [6.097, 9.087, 23.778], [2.548, 5.226, 20.12], [4.344, 1.437, 21.768], [7.861, 7.954, 17.019], [9.598, 5.276, 22.248], [4.347, 2.691, 23.352], [0.848, 7.939, 23.349], [9.769, 4.227, 18.333], [7.846, 7.94, 23.349], [2.212, 3.882, 15.832], [0.904, 6.859, 19.603], [9.527, 0.162, 20.15], [7.846, 1.44, 21.767], [0.847, 2.689, 23.35], [0.849, 1.215, 19.639], [2.598, 9.088, 23.781], [10.035, 8.15, 18.922], [0.849, 4.161, 21.961], [0.843, 1.439, 21.766], [2.598, 3.839, 23.779], [9.596, 6.644, 23.72], [7.844, 6.69, 21.765], [8.399, 9.417, 12.422], [7.848, 2.018, 16.506], [6.095, 6.646, 23.72], [9.597, 3.835, 23.773], [5.588, 8.177, 18.893], [2.6, 0.026, 22.253], [10.087, 7.887, 16.855], [6.097, 1.398, 23.722], [6.097, 5.276, 22.249], [2.5, 3.972, 13.175], [9.807, 2.668, 19.62], [5.852, 4.31, 18.366], [4.777, 1.783, 16.312], [7.847, 9.413, 21.962], [6.097, 0.026, 22.252], [9.598, 9.084, 23.773], [6.098, 3.838, 23.776], [7.817, 1.868, 19.737], [4.345, 6.688, 21.763], [4.127, 5.663, 17.988], [5.858, 5.443, 20.014], [1.381, 4.398, 18.307], [2.635, 0.3, 20.142], [4.347, 4.161, 21.962], [4.347, 7.938, 23.35], [1.157, 1.087, 17.725], [4.724, 10.319, 9.769], [7.848, 2.691, 23.35], [4.316, 1.421, 19.547], [0.256, 1.204, 15.986], [4.347, 9.411, 21.963], [2.621, 7.824, 19.609], [2.683, 5.606, 16.649], [4.34, 6.872, 19.673], [9.599, 0.026, 22.25], [0.851, 9.412, 21.963], [2.598, 5.276, 22.249], [7.847, 4.162, 21.961], [6.192, 0.23, 20.131], [4.379, 2.911, 17.951], [6.286, 0.534, 15.879], [9.891, 5.444, 19.97], [4.319, 0.344, 17.729], [9.597, 1.394, 23.722], [0.846, 6.687, 21.765], [6.25, 3.227, 16.134], [1.177, 6.778, 17.386], [7.83, 8.953, 19.47], [9.014, 5.935, 17.257], [1.429, 1.779, 14.52], [4.135, 10.177, 11.027], [6.194, 4.688, 14.111], [2.154, 4.078, 19.415], [10.254, 9.73, 16.206], [4.008, 5.614, 14.949], [3.297, 7.599, 15.81], [6.603, 5.871, 17.052], [7.766, 6.522, 17.094], [5.969, 2.741, 19.807], [5.188, 8.864, 16.744], [2.423, 2.804, 19.779], [7.788, 3.516, 18.28], [3.728, 6.931, 14.677], [7.876, 0.774, 18.06], [8.151, 9.508, 14.546], [9.748, 2.858, 16.719]]}, "structure_after_r2SCAN": {"cell_angstrom": [10.5, 10.5, 29.0], "elements": "O O O O Si O O Si O O O Si O O Si O O Si O O O O O O O O O O Si O Si O Si O O Si O Si O O O O Si O Si O O Si O O Si Si Si O O Si O O O O O Si Si O Si Si O Si Si Si O O O O O O O O O O Hf Hf Hf Hf Hf O Hf O O Hf Hf O O O O O O O O Hf O O O Hf Hf O Hf O O Hf Hf O Hf O O Hf O O O O O O Hf O O Hf Hf Hf O O Hf Hf Hf O Hf O O O O O O O O O O La O O B La B O O O O B O La O O B O La O", "tags": "01000010101100001000110010110110011101110110101010101000111111100011011021212121222121112212122222112212122111122221211112211211211122221111122111111111111111111111", "positions_angstrom": [[1.927, 1.31, 7.615], [1.654, 6.139, 11.454], [3.949, 4.829, 5.844], [0.362, 1.265, 5.494], [1.901, 1.433, 5.982], [4.692, 8.739, 5.359], [6.287, 5.465, 9.99], [2.369, 4.428, 5.973], [8.68, 3.608, 10.733], [0.579, 6.617, 7.417], [10.062, 7.788, 14.785], [6.258, 7.057, 10.278], [9.398, 4.539, 7.195], [5.057, 4.369, 8.044], [8.849, 8.543, 6.039], [2.846, 0.21, 5.467], [1.426, 8.672, 11.528], [0.757, 1.27, 8.731], [10.086, 7.746, 5.318], [2.122, 8.178, 5.838], [10.595, 0.403, 11.714], [6.243, 8.761, 14.224], [7.41, 8.107, 5.406], [7.438, 3.297, 8.42], [6.088, 2.975, 10.449], [5.612, 6.641, 6.653], [5.091, 7.852, 9.46], [9.867, 7.028, 12.26], [5.364, 5.053, 6.613], [0.705, 5.588, 13.91], [10.259, 3.686, 10.482], [6.166, 9.104, 7.478], [8.04, 3.655, 6.943], [10.543, 4.952, 9.508], [7.703, 7.569, 9.844], [8.994, 8.298, 9.229], [9.86, 1.13, 7.926], [1.448, 10.215, 11.064], [2.988, 0.208, 11.343], [8.466, 5.789, 14.144], [2.357, 2.89, 5.42], [0.542, 2.46, 9.776], [5.403, 8.501, 12.858], [6.804, 4.389, 6.132], [1.416, 4.975, 12.568], [1.598, 4.3, 7.429], [5.103, 9.804, 11.955], [5.981, 8.136, 6.17], [7.116, 3.18, 12.852], [1.528, 5.65, 5.219], [7.454, 2.724, 11.364], [9.491, 1.085, 6.339], [6.186, 4.026, 9.212], [8.904, 10.156, 5.888], [3.611, 9.394, 7.665], [0.962, 7.053, 5.9], [0.429, 3.882, 11.925], [10.342, 7.582, 9.789], [8.985, 9.81, 9.803], [1.187, 10.41, 9.488], [6.029, 7.287, 11.904], [2.911, 3.322, 14.395], [9.027, 10.476, 11.29], [8.875, 8.168, 7.613], [4.966, 9.235, 8.556], [0.256, 5.11, 7.932], [3.974, 7.916, 13.404], [0.565, 7.344, 11.217], [3.306, 9.262, 6.066], [9.84, 6.511, 13.803], [8.002, 1.218, 11.254], [8.444, 2.309, 6.119], [3.086, 7.081, 23.61], [9.321, 1.475, 14.973], [3.082, 1.832, 23.613], [4.457, 2.826, 14.499], [6.584, 9.521, 23.669], [2.993, 5.637, 20.007], [4.831, 1.871, 21.659], [8.28, 8.342, 16.883], [10.085, 5.71, 22.139], [4.834, 3.125, 23.243], [1.335, 8.373, 23.24], [10.248, 4.628, 18.196], [8.333, 8.374, 23.24], [2.603, 4.199, 15.721], [1.353, 7.317, 19.512], [9.999, 0.59, 20.044], [8.333, 1.874, 21.658], [1.334, 3.123, 23.241], [1.317, 1.624, 19.532], [3.085, 9.522, 23.672], [10.473, 8.563, 18.787], [1.336, 4.595, 21.852], [1.33, 1.873, 21.657], [3.085, 4.273, 23.67], [10.083, 7.078, 23.611], [8.332, 7.124, 21.656], [8.509, 9.478, 12.41], [8.318, 2.417, 16.384], [6.582, 7.08, 23.611], [10.084, 4.269, 23.664], [6.032, 8.551, 18.788], [3.087, 0.46, 22.144], [10.522, 8.222, 16.731], [6.584, 1.832, 23.613], [6.584, 5.71, 22.14], [2.758, 4.211, 13.038], [10.294, 3.087, 19.5], [6.314, 4.682, 18.265], [5.228, 2.166, 16.203], [8.334, 9.847, 21.853], [6.584, 0.46, 22.143], [10.085, 9.518, 23.664], [6.585, 4.272, 23.667], [8.317, 2.278, 19.62], [4.832, 7.122, 21.654], [4.556, 6.016, 17.883], [6.325, 5.828, 19.914], [1.875, 4.708, 18.187], [3.108, 0.712, 20.037], [4.834, 4.595, 21.853], [4.834, 8.372, 23.241], [1.596, 1.435, 17.626], [4.769, 10.388, 9.696], [8.335, 3.125, 23.241], [4.772, 1.831, 19.435], [0.707, 1.522, 15.882], [4.834, 9.845, 21.854], [3.098, 8.225, 19.468], [3.077, 5.905, 16.601], [4.8, 7.236, 19.56], [10.086, 0.46, 22.141], [1.338, 9.846, 21.854], [3.085, 5.71, 22.14], [8.334, 4.596, 21.852], [6.697, 0.63, 20.022], [4.824, 3.288, 17.844], [6.722, 0.899, 15.782], [10.396, 5.848, 19.846], [4.763, 0.736, 17.626], [10.085, 1.828, 23.613], [1.333, 7.121, 21.656], [6.679, 3.605, 16.067], [1.562, 7.074, 17.321], [8.27, 9.389, 19.349], [9.418, 6.316, 17.163], [1.962, 2.009, 14.45], [4.265, 10.299, 10.986], [6.421, 4.947, 13.945], [2.634, 4.466, 19.321], [10.74, 10.044, 16.055], [4.322, 6.006, 14.832], [3.595, 7.937, 15.8], [7.012, 6.272, 17.006], [8.177, 6.912, 16.992], [6.454, 3.126, 19.691], [5.503, 9.224, 16.665], [2.93, 3.205, 19.712], [8.272, 3.914, 18.176], [3.977, 7.319, 14.625], [8.376, 1.178, 17.937], [8.479, 9.828, 14.534], [10.218, 3.211, 16.605]]}, "run_times": ["melt and quench of 2 cells with the learned potential PET-MAD, 64 runs (164 atoms): 2,577 to 6,967 s each on 4 vCPUs (AMD EPYC, Intel Xeon).", "r²SCAN relaxation, 128 runs (164 atoms): 108 to 1,309 s each on 16 vCPUs (AMD EPYC, Intel Xeon).", "HSE06 single point, 4 runs (164 atoms): 462 to 639 s each on 16 vCPUs (AMD EPYC)."]}